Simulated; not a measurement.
{"series": "HfCp2Cl2* → HfCp2Cl* + Cl* (Cp is cyclopentadienyl, C5H5), on the clean faces of conductors", "what_changes": "the face", "about": "These values are gathered from the members' own records, and the series may have further members that aren't given here. A pair of members is compared in the methods that have both. The methods disagree on it if two put it in opposite orders, each by more than any stated margin, and it's otherwise too close to tell if one is within that margin. Signs are counted likewise. A percentage is null where the mean size is within the margin. Agreement between methods doesn't show that they're right.", "quantities": [{"quantity": "the reaction's energy, in eV", "methods_and_checks": ["Plane-wave PAW DFT. rev-vdW-DF2 made the structures and vibrations, from starts that learned potentials proposed, and r²SCAN+rVV10, optB88-vdW and RPBE are single points on those structures. optB88-vdW is close kin to rev-vdW-DF2, so their agreement shows little, and RPBE has no dispersion, so it binds large fragments too weakly. A star marks what is adsorbed. Each fragment is alone in its cell on a clean face, where a film that grows is crowded and rough. Energies are electronic, with no zero-point energy unless they say so. Against 9 binding energies of H, O and small molecules on Ru, Rh and Ir, derived from measurements, the mean absolute error was 0.33 eV (29% of the mean size) in rev-vdW-DF2, 0.49 (43%) in r²SCAN+rVV10, 0.33 (29%) in optB88-vdW and 0.29 (25%) in RPBE. In rev-vdW-DF2, all of them were too strong. RPBE's error is mostly that of NH₃ and two alkanes, which it binds too weakly or not at all. In rev-vdW-DF2, 7 differences between them of over 0.2 eV (0.61 on average) were 25% off, and 100% had the right sign. So rev-vdW-DF2 missed our pass mark (0.2 eV and 25%, with differences under 50% off and 85% right in sign). Trends between faces are barely tested. No measured case had a halogen, a precursor or a large ligand, or was on Mo or a compound. In all 26 whole reactions that were checked against tabulated enthalpies (of metal halides, carbonyls and RuO₄), all four methods put the way from the gaseous precursor to the film too far uphill, by a mean 1.6 to 1.9 eV a molecule (47% to 57% of the mean size). Their spread doesn't show this error, and how it's shared among the steps is unknown."], "members": [{"member": "HfN(100)", "note": "HfCp2Cl2* is taken as it lands from the gas, with no full bond from its Hf to the slab. A form with one may be much lower, and may be the one in which it lands on another face.", "rev-vdW-DF2": -1.07, "r²SCAN+rVV10": -1.3, "optB88-vdW": -1.09, "RPBE": -0.01}, {"member": "HfSi(210)", "rev-vdW-DF2": 0.03, "r²SCAN+rVV10": 0.12, "optB88-vdW": 0.14, "RPBE": 0.38}], "agreement": {"margin": 0.05, "all methods but RPBE": {"on_each_member's_sign": {"agree": 1, "disagree": 0, "too_close_to_tell": 1}, "on_each_pair's_order": {"agree": 1, "disagree": 0}}, "all methods": {"on_each_member's_sign": {"agree": 0, "disagree": 0, "too_close_to_tell": 2}, "on_each_pair's_order": {"agree": 1, "disagree": 0}}, "r²SCAN+rVV10 against rev-vdW-DF2": {"on_each_member's_sign": {"agree": 1, "disagree": 0, "too_close_to_tell": 1}, "on_each_pair's_order": {"agree": 1, "disagree": 0}, "mean_difference": -0.07, "mean_absolute_difference_as_percent_of_the_mean_size": 29.1, "mean_absolute_difference_in_changes_between_members_as_percent_of_their_mean_size": 29.1}, "optB88-vdW against rev-vdW-DF2": {"on_each_member's_sign": {"agree": 1, "disagree": 0, "too_close_to_tell": 1}, "on_each_pair's_order": {"agree": 1, "disagree": 0}, "mean_difference": 0.045, "mean_absolute_difference_as_percent_of_the_mean_size": 11.8, "mean_absolute_difference_in_changes_between_members_as_percent_of_their_mean_size": 11.8}, "RPBE against rev-vdW-DF2": {"on_each_member's_sign": {"agree": 0, "disagree": 0, "too_close_to_tell": 2}, "on_each_pair's_order": {"agree": 1, "disagree": 0}, "mean_difference": 0.705, "mean_absolute_difference_as_percent_of_the_mean_size": 128.2, "mean_absolute_difference_in_changes_between_members_as_percent_of_their_mean_size": 64.5}}}, {"quantity": "the barrier, as the rise from the reactants to the highest of them, the top and the products, in eV", "methods_and_checks": ["Plane-wave PAW DFT. rev-vdW-DF2 made the structures and vibrations, from starts that learned potentials proposed, and r²SCAN+rVV10, optB88-vdW and RPBE are single points on those structures. optB88-vdW is close kin to rev-vdW-DF2, so their agreement shows little, and RPBE has no dispersion, so it binds large fragments too weakly. A star marks what is adsorbed. Each fragment is alone in its cell on a clean face, where a film that grows is crowded and rough. Energies are electronic, with no zero-point energy unless they say so. Against 15 barriers of small molecules on Ru, Rh, Ir and NiAl, derived from measurements (three are those of functionals that match molecular beams, one of them RPBE), the mean absolute error was 0.41 eV (46% of the mean size) in rev-vdW-DF2, 0.50 (55%) in r²SCAN+rVV10, 0.35 (39%) in optB88-vdW and 0.16 (18%) in RPBE. On average rev-vdW-DF2 put the 7 from the gas 0.56 eV (77%) too low, the 5 splittings on the surface 0.29 eV (31%) too low and the 3 recombinations 0.28 eV (22%) too high. In rev-vdW-DF2, 29 differences between them of over 0.2 eV (0.87 on average) were 58% off, and 86% had the right sign. So rev-vdW-DF2 missed our pass mark (0.2 eV and 25%, with differences under 50% off and 85% right in sign). RPBE met it. Trends between faces are barely tested. No measured case had a halogen, a precursor or a large ligand, or was on Mo or a silicide. In all 26 whole reactions that were checked against tabulated enthalpies (of metal halides, carbonyls and RuO₄), all four methods put the way from the gaseous precursor to the film too far uphill, by a mean 1.6 to 1.9 eV a molecule (47% to 57% of the mean size). Their spread doesn't show this error, and how it's shared among the steps is unknown."], "members": [{"member": "HfN(100)", "note": "HfCp2Cl2* is taken as it lands from the gas, with no full bond from its Hf to the slab. A form with one may be much lower, and may be the one in which it lands on another face. On a rigid slab the saddle has no imaginary mode, so its lowest one is left out of the rates.", "rev-vdW-DF2": 0.63, "r²SCAN+rVV10": 0.57, "optB88-vdW": 0.61, "RPBE": 0.79}, {"member": "HfSi(210)", "rev-vdW-DF2": 0.09, "r²SCAN+rVV10": 0.12, "optB88-vdW": 0.14, "RPBE": 0.38}], "agreement": {"margin": 0.05, "all methods but RPBE": {"on_each_member's_sign": {"agree": 2, "disagree": 0}, "on_each_pair's_order": {"agree": 1, "disagree": 0}}, "all methods": {"on_each_member's_sign": {"agree": 2, "disagree": 0}, "on_each_pair's_order": {"agree": 1, "disagree": 0}}, "r²SCAN+rVV10 against rev-vdW-DF2": {"on_each_member's_sign": {"agree": 2, "disagree": 0}, "on_each_pair's_order": {"agree": 1, "disagree": 0}, "mean_difference": -0.015, "mean_absolute_difference_as_percent_of_the_mean_size": 12.5, "mean_absolute_difference_in_changes_between_members_as_percent_of_their_mean_size": 16.7}, "optB88-vdW against rev-vdW-DF2": {"on_each_member's_sign": {"agree": 2, "disagree": 0}, "on_each_pair's_order": {"agree": 1, "disagree": 0}, "mean_difference": 0.015, "mean_absolute_difference_as_percent_of_the_mean_size": 9.7, "mean_absolute_difference_in_changes_between_members_as_percent_of_their_mean_size": 13.0}, "RPBE against rev-vdW-DF2": {"on_each_member's_sign": {"agree": 2, "disagree": 0}, "on_each_pair's_order": {"agree": 1, "disagree": 0}, "mean_difference": 0.225, "mean_absolute_difference_as_percent_of_the_mean_size": 62.5, "mean_absolute_difference_in_changes_between_members_as_percent_of_their_mean_size": 24.1}}}]}